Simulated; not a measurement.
{"title": "Diffusion of Mo through RuTi, by Ti vacancies", "series": ["Guests in RuTi, on the Ti site", "Mo in intermetallic compounds, on a host atom's site"], "method": "Plane-wave PAW DFT in our DFT code, in a neutral periodic cell of the ideal crystal, of fixed size, at 0 K, with no zero-point energy or spin–orbit coupling. The learned potential PET-OMat-S 1.0 proposed starting structures, and gives none of the values. r²SCAN relaxed them with quicker settings: a 2×2×2 k-mesh, a smearing of 0.2 eV, coarser grids, larger cores for a host's late metals, and plane waves that fade out around 390 eV. r²SCAN's energies are single points at those structures, on a 5×5×5 mesh (interpolated from a coarser one) with that cutoff at 450 eV and a search for lower electronic and magnetic states, and are extrapolated from a smearing of 0.1 eV to none. PBEsol, RPBE and optB86b-vdW gave single points on the coarse mesh, with spin only where r²SCAN has moments and with those structures stretched to each one's own lattice, and take r²SCAN's correction for the mesh.", "search": "The potential found 13 forms and tried 51 paths between them. r²SCAN then made 12 relaxations, screened the saddles that could matter by single points, and made 2 climbing-image elastic bands, from bent starts. No saddle's vibrations were calculated. The search allows one vacancy, within 5.6 Å of the guest, and at most one host atom on a wrong site, so it leaves out clusters of vacancies. This is diffusion through the perfect lattice, while in a real film grain boundaries are often much faster.", "definitions": "The migration barrier is the highest saddle of the lowest path found on which the guest can travel without end, over the defect's lowest form. The pair has to travel as a whole, so the vacancy must also get round the guest, or leave it and come back. A binding energy is positive where the two attract. The activation energies are the highest saddle over the lone guest on its site, with and without the cost of making the vacancy, and hold at low temperature while few guests are paired. But where a vacancy costs less than the binding energy, most guests on these sites are paired in equilibrium, so the one with equilibrium vacancies counts from the pair, and equals the migration barrier. Clusters aren't allowed for. A guest that prefers another sort of site has to pay that difference too. A removed host atom goes to a reservoir at either of two limits. Each is where the host meets that pure element (hexagonal close-packed Ru; hexagonal close-packed Ti) or, if that comes first, where the other element's vacancies cost nothing. Each method has its own limits, which are named as in r²SCAN. These are outer bounds, which ignore antisites, the host's other compounds and any that the guest would form. A relaxation volume is by how much the defect would swell a free crystal, and directions are on the conventional cell's three axes.", "known_errors": "Against measurements, the main method's activation energies with equilibrium vacancies, taken at a pure element's chemical potential or midway between the two and not at these records' narrower limits, were 51% off on average (2.25 eV, and at worst 101% too high, for Mo in MoSi₂) for 10 cases in TiC, ZrC, NbC, NiAl, MoSi₂, TiSi₂, CoSi₂ and TiN, and 9 were too high. That misses our mark for the values. The other functionals erred alike. The cell's size and the search's limits explain a part. The rest, which wasn't tested, is probably that real samples are off stoichiometry, and diffuse by clusters of defects or along boundaries. So diffusion in a real film may be many decades faster. The barrier wasn't checked apart from the other terms. In tests, a final mesh 1.6 times as dense moved 9 barriers by 0.01 eV on average (0.4% of their size, and 0.03 eV at most), and 21 vacancies' formation energies by 0.03 eV on average (1.4% of their size, and 0.13 eV at most). Cells of twice the size moved 14 barriers by 0.09 eV on average (3.0% of their size, and 0.39 eV at most), and 12 vacancies' formation energies by 0.07 eV on average (2.3% of their size, and 0.29 eV at most). VASP in our DFT code's place moved 7 barriers by 0.01 eV on average (0.3% of their size, and 0.02 eV at most), and 4 vacancies' formation energies by 0.01 eV on average (0.3% of their size, and 0.02 eV at most). The search can miss a lower path or form. Of 53 routes that a test searched again, twice as hard and with other potentials, 4 ended with a saddle or a resting form over 0.1 eV lower, and 2 with one that much higher, by up to 23% of the barrier. Binding energies are less sure in proportion. The denser mesh moved 7 of them by 0.03 eV on average (9% of their size, and 0.06 eV at most), and the larger cells moved 10 by 0.04 eV (10%, and 0.14 eV at most).", "host": {"name": "RuTi", "structure": "CsCl type", "space_group": "Pm-3m (221)", "r²SCAN lattice constants, Å": [3.066, 3.066, 3.066], "r²SCAN bulk modulus, GPa": 229, "supercell": "108 sites, at least 13.01 Å from their images", "formation energy, eV per atom": {"r²SCAN": -0.85, "PBEsol": -0.75, "RPBE": -0.74, "optB86b-vdW": -0.76}, "r²SCAN mean Bader charges, e": {"Ru": -1.45, "Ti": 1.45}, "r²SCAN chemical potentials, in eV from the pure elements'": {"Ru-rich": {"Ru": 0.0, "Ti": -1.7}, "Ti-rich": {"Ru": -1.7, "Ti": 0.0}}}, "values": {"migration barrier, eV": {"r²SCAN": 3.28, "PBEsol": 3.26, "RPBE": 2.98, "optB86b-vdW": 3.09}, "vacancy's formation energy, eV": {"against pure Ti": {"r²SCAN": 3.86, "PBEsol": 3.66, "RPBE": 3.38, "optB86b-vdW": 3.44}, "Ru-rich": {"r²SCAN": 2.16, "PBEsol": 2.15, "RPBE": 1.9, "optB86b-vdW": 1.91}, "Ti-rich": {"r²SCAN": 3.86, "PBEsol": 3.66, "RPBE": 3.38, "optB86b-vdW": 3.44}}, "activation energy with equilibrium vacancies, eV": {"Ru-rich": {"r²SCAN": 5.1, "PBEsol": 5.22, "RPBE": 4.66, "optB86b-vdW": 4.84}, "Ti-rich": {"r²SCAN": 6.79, "PBEsol": 6.73, "RPBE": 6.14, "optB86b-vdW": 6.37}}, "binding energy of the lowest pair, eV": {"r²SCAN": 0.34, "PBEsol": 0.2, "RPBE": 0.22, "optB86b-vdW": 0.16}, "activation energy at a fixed concentration of vacancies, eV": {"r²SCAN": 2.93, "PBEsol": 3.06, "RPBE": 2.76, "optB86b-vdW": 2.93}, "r²SCAN binding energy of a pair 5.31 Å apart, partly with the quicker settings, eV": 0.16, "the path's highest hop that moves the guest": {"in which": "the guest moves 2.87 Å", "its top over the lowest pair, eV": {"r²SCAN": 3.28, "PBEsol": 3.26, "RPBE": 2.98, "optB86b-vdW": 3.09}}, "directions": "That barrier is for travel in all three dimensions.", "agreement": "r²SCAN, PBEsol, RPBE and optB86b-vdW put the migration barrier from 2.98 to 3.28 eV, a spread of 9% of r²SCAN's value."}, "rates": {"about": "Each is log₁₀ of a rate in s⁻¹, as ν exp(−E/kT) with that functional's energy. ν is 4.5 THz, the frequency in a sine-shaped well of the limiting hop's r²SCAN height, length and mass. That leaves out the entropy and the number of equivalent hops, which can add two or more decades, and an error of 0.1 eV is 0.75 decades at 400 °C.", "one pair's passages over the highest saddle": {"100 °C": {"r²SCAN": -31.6, "PBEsol": -31.4, "RPBE": -27.6, "optB86b-vdW": -29.0}, "400 °C": {"r²SCAN": -11.9, "PBEsol": -11.7, "RPBE": -9.7, "optB86b-vdW": -10.5}, "800 °C": {"r²SCAN": -2.7, "PBEsol": -2.6, "RPBE": -1.3, "optB86b-vdW": -1.8}}}, "the lowest form, in r²SCAN": {"form": "The guest is on a site of Ti, 0.1 Å from its centre. Empty site: Ti (3.0 Å from the guest).", "guest's nearest atoms' distances, Å": {"Ru": [2.59, 2.59, 2.59, 2.59, 2.7, 2.7, 2.7, 2.71], "Ti": [3.07, 3.07, 3.07, 3.07, 3.16]}, "guest's Bader charge, e": 0.62, "guest's Bader volume, Å³": 14.2, "guest's moment, μB": 0.0, "relaxation volume, Å³": -6.0, "atoms around the guest (x y z from it, Å)": "Ru -1.53 -1.42 -1.53; Ru 1.53 -1.42 1.53; Ru -1.53 -1.42 1.53; Ru 1.53 -1.42 -1.53; Ru -1.52 1.63 1.53; Ru -1.52 1.63 -1.53; Ru 1.53 1.63 -1.52; Ru 1.53 1.63 1.53; Ti 0.00 0.09 -3.07; Ti 0.00 0.09 3.07; Ti -3.07 0.09 0.00; Ti 3.07 0.09 0.00; Ti 0.00 3.16 0.00"}, "the highest saddle, in r²SCAN": {"on a hop in which": "the guest moves 2.87 Å", "guest's nearest atoms' distances, Å": {"Ru": [2.38, 2.38, 2.39, 2.39]}, "guest's Bader charge, e": 0.68, "guest's Bader volume, Å³": 16.6, "guest's moment, μB": 0.0, "relaxation volume, Å³": 0.2, "atoms around the guest (x y z from it, Å)": "Ru 0.00 -1.69 -1.67; Ru 0.00 1.70 -1.67; Ru 0.00 -1.68 1.69; Ru 0.00 1.69 1.69; Ti -1.53 0.00 -3.01; Ti 1.54 0.00 -3.01; Ti -1.54 -3.02 0.01; Ti 1.54 -3.02 0.01; Ti -1.54 3.02 0.01; Ti -1.54 0.00 3.02; Ti 1.54 3.02 0.01; Ti 1.54 0.00 3.02"}, "path": {"about": "Energies here are r²SCAN's with the quicker settings, over form A, which is the lowest with the final ones. These hops can be repeated without end, and each round advances the guest by 2.17 Å along [1 1 0] on average.", "forms": {"A": {"energy, eV": 0.0, "form": "The guest is on a site of Ti, 0.1 Å from its centre. Empty site: Ti (3.0 Å from the guest)."}, "B": {"energy, eV": 0.19, "form": "The guest is on a site of Ti, 0.03 Å from its centre. Empty site: Ti (4.3 Å from the guest)."}}, "hops": [{"from": "A", "to": "B", "in which": "an atom of Ti moves 2.88 Å", "top, eV": 2.74}, {"from": "B", "to": "A", "in which": "an atom of Ti moves 2.88 Å", "top, eV": 2.74}, {"from": "A", "to": "A", "in which": "the guest moves 2.87 Å", "top, eV": 3.32}]}, "run_times": ["r²SCAN relaxation of the perfect supercell, in our DFT code (108 atoms): 68 s on 16 vCPUs (AMD EPYC).", "r²SCAN single points at the full cutoff, on the fine mesh with a search for lower electronic states, and on the coarse mesh, in our DFT code, 5 runs (107 to 108 atoms): 905 to 2,572 s each on 16 vCPUs (AMD EPYC, AMD EPYC 9755).", "single points in PBEsol, RPBE, optB86b-vdW, in our DFT code, 4 runs (107 to 108 atoms): 192 to 878 s each on 8 vCPUs (AMD EPYC, Intel Xeon).", "relaxations of a reference crystal or molecule in each functional, in our DFT code, 8 runs (1 to 2 atoms): 5 to 13 s each on 8 vCPUs (AMD EPYC).", "a search for forms and paths with the learned potential PET-OMat-S 1.0, which only proposes structures (107 atoms): 806 s on 8 vCPUs (AMD EPYC).", "a stretch of the search for the lowest path, which is many r²SCAN relaxations and elastic bands, in our DFT code (107 atoms): 1,888 s on 16 vCPUs (AMD EPYC).", "a search for single sites' forms with the learned potential PET-OMat-S 1.0, which only proposes structures, 2 runs (107 to 108 atoms): 31 to 243 s each on 4 vCPUs (AMD EPYC).", "r²SCAN relaxations of one site, in our DFT code, 2 runs (107 to 108 atoms): 157 to 167 s each on 8 vCPUs (AMD EPYC)."]}